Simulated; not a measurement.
{"formula": "MgFeCrO4", "space_group": "P4_122", "property": "Bader charges", "method": {"name": "r²SCAN+U (U = 2.5 eV on Fe and 1 eV on Cr), with Bader's analysis of the density", "program": "our DFT code", "known_error": "In our tests on over 100 crystals, our DFT code's and VASP's mean charges of an element differed by 0.01 e in the median, and by about 0.3 e at most, in perchlorates, where our DFT code's match a calculation with all the electrons."}, "notes": ["A Bader charge is not an oxidation state: in a salt it's usually smaller, and in an alloy it also counts how the atoms share the space.", "Our own script averages the atoms' charges, and gives any maximum of the density on a bond between two like atoms of a non-metal or metalloid to those atoms.", "The remaining notes are on the crystal's structure and ground state.", "In our tests on oxides, the gap in r²SCAN with a U missed measured ones by 0.5 eV on average, and was about as often too wide as too narrow.", "r²SCAN+U can choose the wrong magnetic order, or give one to a crystal that really has none."], "structure": {"cell": {"a": 5.94, "c": 8.41}, "sites": [["Mg", "4c", 0.2519, 0.2519, 0.375], ["Fe", "4a", 0, 0.2524, 0], ["Cr", "4b", 0.5, 0.2497, 0], ["O", "8d", 0.0214, 0.2536, 0.7584], ["O", "8d", 0.2544, 0.4797, 0.9869]], "relaxed_in": "r²SCAN+U (U = 2.5 eV on Fe and 1 eV on Cr)", "starting_structure": "a calculated one from the Open Quantum Materials Database"}, "values": {"mean_charges_e": {"Mg": 1.75, "Fe": 1.91, "Cr": 1.86, "O": -1.38}, "mean_basin_volumes_Å3": {"Mg": 5.3, "Fe": 7.5, "Cr": 7.6, "O": 13.4}}, "ground_state": {"method": "r²SCAN+U", "program": "our DFT code", "energy_above_hull_meV_per_atom": 18, "magnetic_order": "ferrimagnetic"}, "run_times": {"this_property": ["Our DFT code, r²SCAN+U single point with Bader charges (28 atoms, 150 k-points, spin-polarised): 73 s on 16 vCPUs (AMD EPYC)."]}}